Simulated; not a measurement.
{"formula": "VRuRhGe", "space_group": "I-4m2", "property": "magnetic moments under pressure", "method": {"name": "r²SCAN, from cells of slightly less and more volume with the shape and atoms relaxed, at 0 K", "program": "dft", "known_error": "In our tests of r²SCAN on three strongly magnetic metals, the net moment's fall with pressure was within 12% of the measured one in two of them, but three times too small in YFe₂, and in 29 crystals whose d ln m/d ln V was 1 or more, another meta-GGA found no magnetic order in half, and typically differed by a factor of two in the rest."}, "caution": "Some of these results are doubtful; see the notes after them.", "structure": {"cell": {"a": 3.971, "c": 6.885}, "sites": [["V", "2a", 0, 0, 0], ["Ru", "2c", 0, 0.5, 0.25], ["Rh", "2d", 0, 0.5, 0.75], ["Ge", "2b", 0, 0, 0.5]], "relaxed_in": "r²SCAN", "starting_structure": "a calculated one from the Alexandria database"}, "values": {"log_moment_slope_with_log_volume": 3.74, "hydrostatic_bulk_modulus_GPa": 230}, "ground_state": {"method": "r²SCAN", "program": "dft", "energy_above_hull_meV_per_atom": 51, "magnetic_order": "ferromagnetic"}, "notes_on_the_results": {"notes": ["With 2% less and more volume (steps of 0.02 in ln V), and the shape and atoms relaxed, in the same magnetic order, the pressure changes by +4.86 and −4.34 GPa, which is a bulk modulus of 230 GPa. Each 1% of volume changes a by 0.34% and c by 0.32%.", "The integral of the spin density's size, which is 0.17 μB per atom, changes by −7.11% when squeezed and by +7.85% when stretched, so d ln m/d ln V is 3.74. The net moment changes by −0.020 and +0.008 μB per formula unit.", "Its elastic constants didn't settle whether the structure is mechanically stable, and these results are for it with its symmetry kept.", "The remaining notes are on the crystal's structure and ground state.", "DFT often gives a metal weak moments that the real one lacks, so this one's may not be real.", "In its magnetic order, a distortion shifts atoms by up to 0.10 Å, which is averaged out in the structure that is given."]}, "run_times": {"this_property": ["r²SCAN relaxation in a fixed cell, 7 runs (8 atoms, 810 k-points, spin-polarised): from 21 s (4 steps) to 95 s (5 steps) on 16 vCPUs, summing to 5.1 min."]}}